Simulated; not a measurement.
{"formula": "Ca(O2)2", "space_group": "P2/m", "property": "altermagnetism and spin splitting", "method": {"name": "r²SCAN+rVV10", "program": "dft", "known_error": "Its classing of a given order agreed with a second analysis for all 137 antiferromagnets in our tests, so it is as sure as the calculated order and structure."}, "notes": ["The remaining notes are on the crystal's structure and ground state.", "Where the moments lie on non-metals, the gap in r²SCAN+rVV10 can be far narrower than a hybrid functional's.", "r²SCAN+rVV10 can choose the wrong magnetic order, or give one to a crystal that really has none."], "caution": "The crystal's structure or ground state is in some doubt; see the notes after the results.", "values": {"is_altermagnet": false, "largest_spin_moment_within_a_sphere_μB": 0.55}, "structure": {"cell": {"a": 3.239, "b": 3.191, "c": 6.484, "beta": 97.14}, "sites": [["Ca", "1a", 0, 0, 0], ["O", "2m", 0.1049, 0, 0.4293], ["O", "2n", 0.4713, 0.5, 0.8828]], "relaxed_in": "r²SCAN+rVV10", "starting_structure": "a calculated one from the Alexandria database"}, "ground_state": {"method": "r²SCAN+rVV10", "program": "dft", "energy_above_hull_meV_per_atom": 87, "magnetic_order": "antiferromagnetic"}, "notes_on_the_results": {"notes": ["In the calculated order, spins are parallel out to 1.21 Å, and opposed in all of the O1–O1 pairs at 2.61 Å and in all at 3.19 Å. An element's sites are numbered as they come in the structure. The real crystal's pattern can be another.", "It isn't an altermagnet, since a translation takes one spin's atoms to the other's, which makes the two spins' bands the same at every k-point. None of the orders that were searched is one.", "The remaining notes are on the crystal's structure and ground state.", "The crystal's strongest bonds, judged by their lengths, formed layers before its relaxation, and now form a three-dimensional network."]}}